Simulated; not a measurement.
{"material": "amorphous SiO₂/largely crystalline HfO₂ with an oxide layer of 75% Ti and 25% In", "family": "dipole layers between amorphous silica and largely crystalline hafnia", "design": {"dopant": "In", "codopant": "Ti", "share": 75}, "added_cations_1e14_per_cm2": {"In": 1.81, "Ti": 5.44}, "method": "Learned potentials made this structure. NEP89 quenched the two films, and PET-MAD relaxed them, and then, with every mass set to 25 u, melted the middle of the stack at 5000 K, held it at 3200 K for 4.5 ps, cooled it to 1400 K in 9 ps and then to 100 K, and relaxed it. r²SCAN at 500 eV (PAW, Γ point, dipole correction) then relaxed it for up to 12 steps, towards 0.12 eV/Å. Atoms tagged 0 stayed where the potentials put them, and those tagged 2 moved as one body. The undoped stacks' and crystalline oxides' values were calculated beforehand in the DFT code, with the same PAW files. A threshold shift is the vacuum step of a blank, which is the same stack with a layer of HfO₂, less this stack's.", "check_against_measurements": "This method missed its check: for six elements, differences between mean shifts were 0.32 V off, where 0.25 was allowed and predicting no change gives 0.44. That supports a large change's direction, and not its size. The other quantities are unchecked. No measured shift was compared for In. Measured with Ti alone, in other stacks: about +0.25 V for 1 nm of its oxide (Maeng et al., Applied Physics Letters 96, 082905, 2010).", "limits": "There is no silicon channel, gate metal or fixed charge, and the layer was put at the interface by hand. The potentials have no explicit long-range electrostatics. PET-MAD's energies favour large dipoles more than r²SCAN's do, so it probably exaggerates differences between layers. The slab's free faces can set its gap. The melt's height is fixed by an assumed volume for each oxide, which the added thickness mostly repeats.", "note": "This is one small glass. Its step scatters from glass to glass by 0.6 to 1.2 V, depending on the layer, so only the mean of many is a prediction. A state's shares are as the DFT code divides it among the atoms, and another division would give other shares.", "zero_of_the_shifts": "The blank only adds HfO₂ to HfO₂, which should shift nothing, yet its vacuum step lies 0.26 ± 0.05 V from that of the stack with no layer, for an unknown cause. So the zero of these shifts is unsure by about that much, and those from the blank were mostly more negative than the measured ones. This layer's mean shift is negative from the blank and positive from the stack with no layer, so the calculation doesn't show which way it moves a threshold.", "threshold_shift_of_all_cells_V": {"mean": -0.133, "standard_error": 0.06, "cells": 127, "mean_from_the_stack_with_no_layer": 0.128}, "r2SCAN": {"vacuum_step_hafnia_less_silica_eV": -2.128, "slab_gap_eV": 3.228, "highest_filled_state_shares": {"Si": 0.04, "O": 0.95, "Hf": 0.0, "Ti": 0.01, "In": 0.01}, "lowest_empty_state_shares": {"Si": 0.0, "O": 0.18, "Hf": 0.02, "Ti": 0.77, "In": 0.02}, "threshold_shift_V": 0.036, "largest_force_left_eV_per_angstrom": 0.099, "dopants": {"In": {"effective_coordination_number": 5.37, "oxygen_bond_angstrom": 2.16, "share_of_its_oxygens_on_Si": 0.25, "share_of_its_oxygens_on_Hf": 0.67}, "Ti": {"effective_coordination_number": 4.09, "oxygen_bond_angstrom": 1.85, "share_of_its_oxygens_on_Si": 0.3, "share_of_its_oxygens_on_Hf": 0.45}}, "Si_O_Si_bridges": 44, "oxygens_on_one_Si": 8, "O_O_bonds": 0}, "structure_from_the_learned_potentials": {"cell_angstrom": [10.5, 10.5, 29.0], "elements": "Si O Si Si Si O O O O Si O O Si O O O O O Si O O Si O O Si Si O Si O Si O O O O Si O O Si O Si O O O Si Si O Si Si Si O Si O O O Si O O O O O O O O Si O O O O O Si O O O Hf Hf Hf Hf Hf Hf O Hf O Hf O O O O O Hf Hf O O O O Hf O O O Hf O O O O O Hf O O O O Hf Hf Hf Hf O O O O O O O O Hf O Hf O O O Hf O O O O Hf O O O O Hf O Hf O O Hf O Ti In Ti O O O O Ti O O O O O O O Ti O Ti O In Ti O O", "tags": "11110110001110111110001100100110001001000111100100111100011001000011011112122121111121212221122221111212121121221211221111211221112211222222122211111111111111111111111", "positions_angstrom": [[9.151, 8.772, 11.96], [8.565, 10.294, 12.065], [4.9, 8.79, 10.412], [2.463, 7.567, 9.492], [8.864, 7.868, 6.374], [10.049, 2.156, 11.773], [1.726, 6.757, 10.679], [5.533, 2.681, 6.711], [7.373, 4.471, 6.071], [2.384, 2.802, 8.927], [0.407, 0.856, 13.946], [9.279, 4.124, 10.334], [4.979, 5.144, 11.826], [10.433, 10.126, 8.602], [5.262, 10.348, 10.451], [8.697, 1.182, 9.803], [8.713, 8.258, 10.467], [3.22, 1.644, 9.707], [7.677, 7.57, 9.39], [9.747, 3.645, 5.422], [7.304, 3.575, 8.515], [9.928, 2.061, 5.803], [4.844, 8.204, 11.891], [0.242, 9.119, 12.326], [4.35, 5.27, 8.831], [6.373, 3.944, 7.222], [3.329, 8.879, 9.908], [0.784, 9.171, 7.59], [3.167, 4.187, 8.712], [1.85, 5.851, 12.062], [3.459, 5.518, 12.227], [6.188, 0.344, 5.693], [8.029, 0.079, 7.538], [1.421, 7.861, 8.276], [0.115, 3.444, 10.94], [2.064, 2.247, 7.464], [4.922, 0.519, 8.045], [5.865, 2.293, 11.791], [10.311, 8.581, 6.453], [8.949, 4.845, 6.204], [3.718, 6.763, 8.911], [1.017, 4.445, 11.808], [8.794, 7.606, 13.051], [8.459, 4.617, 9.052], [4.726, 1.06, 9.557], [1.906, 10.106, 6.907], [2.13, 1.106, 6.33], [8.707, 1.275, 11.428], [5.07, 1.144, 6.545], [5.334, 5.141, 7.563], [3.582, 1.012, 13.377], [2.537, 0.001, 12.595], [5.615, 2.261, 10.183], [7.74, 5.966, 9.566], [7.746, 10.481, 5.932], [3.649, 1.097, 5.747], [9.071, 6.394, 5.699], [5.148, 5.109, 10.223], [5.358, 3.691, 12.38], [9.815, 1.931, 7.432], [0.899, 1.515, 5.332], [4.992, 1.221, 12.643], [9.45, 4.824, 7.761], [9.256, 0.728, 8.37], [8.181, 7.773, 7.859], [7.981, 8.925, 5.492], [6.13, 6.1, 12.536], [7.442, 2.083, 12.027], [8.751, 1.072, 5.215], [1.148, 10.051, 13.325], [6.145, 8.083, 9.592], [0.997, 2.954, 9.692], [1.703, 1.007, 20.093], [7.028, 9.164, 23.356], [5.289, 7.906, 17.849], [8.778, 6.58, 22.257], [5.275, 1.329, 22.254], [3.738, 5.132, 19.602], [5.276, 6.578, 22.258], [7.489, 0.748, 15.393], [7.029, 5.357, 19.668], [7.142, 9.249, 17.711], [9.015, 2.285, 18.493], [6.49, 6.697, 14.943], [1.774, 10.459, 23.725], [1.056, 6.395, 16.371], [0.031, 5.172, 21.778], [1.692, 5.955, 19.73], [0.027, 9.167, 23.357], [1.776, 6.579, 22.261], [0.023, 10.421, 21.773], [1.86, 8.812, 19.708], [0.412, 3.876, 15.003], [3.524, 10.416, 21.77], [0.027, 3.915, 23.359], [7.027, 2.442, 21.966], [1.774, 2.765, 23.782], [5.553, 4.005, 19.348], [8.693, 7.876, 17.898], [3.046, 8.703, 17.228], [5.277, 9.077, 19.427], [8.778, 8.016, 23.784], [5.373, 1.128, 20.116], [5.276, 10.457, 23.727], [7.044, 10.369, 19.556], [0.027, 7.697, 21.966], [3.208, 3.422, 18.697], [8.764, 6.419, 20.187], [8.774, 10.458, 23.731], [1.786, 7.391, 18.043], [8.778, 1.329, 22.256], [3.527, 9.165, 23.355], [0.109, 9.96, 19.637], [1.776, 8.019, 23.785], [5.296, 8.995, 16.184], [3.762, 6.452, 18.109], [7.028, 10.415, 21.771], [3.526, 7.691, 21.969], [3.853, 7.769, 14.406], [6.912, 6.642, 18.071], [5.3, 6.369, 20.206], [5.092, 2.296, 18.342], [0.026, 2.449, 21.964], [1.815, 1.982, 18.23], [7.413, 4.099, 14.218], [7.027, 7.692, 21.967], [8.773, 5.207, 23.728], [7.248, 2.709, 15.615], [9.657, 5.897, 17.924], [8.777, 1.066, 20.155], [5.276, 2.765, 23.781], [3.522, 5.164, 21.775], [10.25, 5.06, 19.65], [7.108, 1.485, 18.21], [7.024, 5.166, 21.773], [3.525, 2.442, 21.967], [5.274, 5.206, 23.731], [3.525, 3.914, 23.358], [8.778, 2.766, 23.784], [1.774, 1.331, 22.253], [8.769, 8.494, 15.913], [5.277, 8.016, 23.781], [7.026, 3.913, 23.356], [1.776, 5.208, 23.738], [5.444, 7.736, 13.536], [3.492, 10.12, 19.709], [7.59, 5.862, 13.919], [0.099, 8.516, 18.038], [3.824, 0.278, 14.81], [8.754, 3.372, 16.744], [1.481, 9.116, 14.664], [10.221, 5.034, 16.209], [10.47, 0.853, 18.157], [9.172, 5.918, 15.092], [8.724, 9.079, 19.631], [0.361, 3.446, 18.594], [1.772, 1.911, 16.277], [6.526, 9.125, 13.92], [8.511, 3.876, 19.651], [7.147, 9.505, 15.601], [3.608, 0.925, 18.077], [3.415, 9.14, 15.451], [1.241, 6.542, 13.326], [10.481, 7.564, 14.553], [1.273, 2.33, 14.646], [2.792, 2.407, 13.63], [5.575, 2.949, 16.535]]}, "structure_after_r2SCAN": {"cell_angstrom": [10.5, 10.5, 29.0], "elements": "Si O Si Si Si O O O O Si O O Si O O O O O Si O O Si O O Si Si O Si O Si O O O O Si O O Si O Si O O O Si Si O Si Si Si O Si O O O Si O O O O O O O O Si O O O O O Si O O O Hf Hf Hf Hf Hf Hf O Hf O Hf O O O O O Hf Hf O O O O Hf O O O Hf O O O O O Hf O O O O Hf Hf Hf Hf O O O O O O O O Hf O Hf O O O Hf O O O O Hf O O O O Hf O Hf O O Hf O Ti In Ti O O O O Ti O O O O O O O Ti O Ti O In Ti O O", "tags": "11110110001110111110001100100110001001000111100100111100011001000011011112122121111121212221122221111212121121221211221111211221112211222222122211111111111111111111111", "positions_angstrom": [[9.16, 8.788, 11.942], [8.582, 10.311, 12.063], [4.906, 8.797, 10.4], [2.465, 7.57, 9.487], [8.864, 7.868, 6.374], [10.048, 2.176, 11.779], [1.723, 6.768, 10.678], [5.533, 2.681, 6.711], [7.373, 4.471, 6.071], [2.384, 2.802, 8.927], [0.417, 0.854, 13.923], [9.28, 4.135, 10.332], [4.975, 5.153, 11.818], [10.433, 10.126, 8.602], [5.262, 10.355, 10.452], [8.702, 1.194, 9.802], [8.708, 8.266, 10.46], [3.224, 1.652, 9.717], [7.678, 7.572, 9.383], [9.747, 3.645, 5.422], [7.304, 3.575, 8.515], [9.928, 2.061, 5.803], [4.856, 8.214, 11.885], [0.258, 9.135, 12.292], [4.35, 5.27, 8.831], [6.373, 3.944, 7.222], [3.331, 8.878, 9.911], [0.784, 9.171, 7.59], [3.167, 4.187, 8.712], [1.849, 5.864, 12.055], [3.457, 5.527, 12.216], [6.188, 0.344, 5.693], [8.029, 0.079, 7.538], [1.421, 7.861, 8.276], [0.116, 3.456, 10.936], [2.064, 2.247, 7.464], [4.922, 0.519, 8.045], [5.866, 2.305, 11.775], [10.311, 8.581, 6.453], [8.949, 4.845, 6.204], [3.718, 6.763, 8.911], [1.014, 4.458, 11.814], [8.807, 7.631, 13.044], [8.458, 4.621, 9.048], [4.728, 1.064, 9.553], [1.906, 10.106, 6.907], [2.13, 1.106, 6.33], [8.711, 1.29, 11.422], [5.07, 1.144, 6.545], [5.334, 5.141, 7.563], [3.586, 1.014, 13.36], [2.55, 0.007, 12.571], [5.622, 2.266, 10.171], [7.742, 5.97, 9.57], [7.746, 10.481, 5.932], [3.649, 1.097, 5.747], [9.071, 6.394, 5.699], [5.155, 5.119, 10.221], [5.351, 3.698, 12.369], [9.815, 1.931, 7.432], [0.899, 1.515, 5.332], [4.993, 1.236, 12.63], [9.45, 4.824, 7.761], [9.256, 0.728, 8.37], [8.181, 7.773, 7.859], [7.981, 8.925, 5.492], [6.124, 6.104, 12.537], [7.442, 2.094, 12.024], [8.751, 1.072, 5.215], [1.163, 10.053, 13.296], [6.148, 8.088, 9.587], [1.001, 2.962, 9.698], [1.659, 1.065, 20.084], [6.988, 9.204, 23.35], [5.26, 7.938, 17.848], [8.738, 6.62, 22.251], [5.236, 1.368, 22.249], [3.704, 5.168, 19.597], [5.236, 6.617, 22.252], [7.486, 0.766, 15.406], [6.993, 5.392, 19.67], [7.112, 9.283, 17.707], [8.977, 2.336, 18.483], [6.514, 6.707, 14.93], [1.735, 10.498, 23.72], [1.026, 6.448, 16.39], [-0.009, 5.211, 21.772], [1.658, 5.998, 19.727], [-0.013, 9.206, 23.351], [1.736, 6.618, 22.256], [-0.017, 10.46, 21.767], [1.834, 8.869, 19.703], [0.431, 3.868, 15.102], [3.485, 10.455, 21.765], [-0.013, 3.954, 23.353], [6.988, 2.481, 21.961], [1.734, 2.804, 23.776], [5.514, 4.054, 19.327], [8.659, 7.912, 17.917], [3.041, 8.731, 17.222], [5.25, 9.121, 19.422], [8.738, 8.055, 23.778], [5.336, 1.174, 20.111], [5.236, 10.496, 23.722], [7.01, 10.415, 19.542], [-0.012, 7.736, 21.961], [3.167, 3.468, 18.676], [8.729, 6.461, 20.177], [8.735, 10.497, 23.726], [1.767, 7.449, 18.055], [8.738, 1.368, 22.251], [3.487, 9.204, 23.349], [0.06, 10.014, 19.632], [1.736, 8.058, 23.78], [5.291, 8.992, 16.166], [3.733, 6.486, 18.116], [6.989, 10.454, 21.765], [3.486, 7.73, 21.964], [3.86, 7.759, 14.398], [6.881, 6.679, 18.079], [5.268, 6.404, 20.203], [5.052, 2.346, 18.326], [-0.014, 2.488, 21.958], [1.779, 2.02, 18.205], [7.398, 4.108, 14.211], [6.988, 7.731, 21.962], [8.734, 5.246, 23.723], [7.207, 2.725, 15.602], [9.605, 5.932, 17.922], [8.75, 1.108, 20.148], [5.237, 2.804, 23.775], [3.483, 5.203, 21.769], [10.215, 5.1, 19.638], [7.073, 1.521, 18.212], [6.984, 5.205, 21.767], [3.486, 2.481, 21.962], [5.235, 5.246, 23.725], [3.485, 3.953, 23.353], [8.738, 2.805, 23.778], [1.734, 1.37, 22.247], [8.756, 8.506, 15.923], [5.237, 8.055, 23.776], [6.987, 3.952, 23.351], [1.736, 5.247, 23.732], [5.456, 7.746, 13.53], [3.466, 10.17, 19.703], [7.6, 5.864, 13.9], [0.063, 8.552, 18.061], [3.85, 0.269, 14.782], [8.684, 3.405, 16.744], [1.492, 9.123, 14.637], [10.212, 5.066, 16.233], [10.432, 0.903, 18.152], [9.188, 5.917, 15.064], [8.682, 9.125, 19.638], [0.329, 3.511, 18.534], [1.767, 1.823, 16.257], [6.543, 9.137, 13.911], [8.489, 3.915, 19.659], [7.15, 9.515, 15.594], [3.577, 0.973, 18.07], [3.42, 9.139, 15.431], [1.247, 6.551, 13.329], [10.481, 7.577, 14.543], [1.27, 2.32, 14.65], [2.795, 2.405, 13.646], [5.546, 2.992, 16.527]]}, "run_times": ["melt and quench of 2 cells with the learned potential PET-MAD, 64 runs (167 atoms): 2,274 to 6,223 s each on 4 vCPUs (AMD EPYC, Intel Xeon).", "r²SCAN relaxation, 128 runs (167 atoms): 106 to 886 s each on 16 vCPUs (AMD EPYC, Intel Xeon).", "HSE06 single point, 4 runs (167 atoms): 436 to 831 s each on 16 vCPUs (AMD EPYC, Intel Xeon)."]}